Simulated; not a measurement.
{"formula": "K2Mn(PO4)2", "space_group": "P-3", "property": "relaxed structure and formation energy", "method": {"name": "r²SCAN+U (U = 1.7 eV on Mn)", "program": "dft", "known_error": "On oxides and halides with a U in our tests, it missed measured formation enthalpies by 0.03 eV per atom and volumes by 1% on average. Its competing phases and elements may have used any of our builds. Put on one zero, their energies agreed within 0.13 meV per atom in nine of ten, but about one magnetic run in fifty ended in another state."}, "notes": ["A learned potential took the relaxation's first steps, and DFT finished it. No distortion of lower symmetry was looked for, except any that an order of spins or orbitals brings, so the crystal may be unstable against one.", "The hull is built from a list of measured and predicted phases of these elements, in the same method. Most of those were relaxed by a learned potential and then loosely by DFT, which in a few left the potential's cell as it was.", "The energies of the metals with a U, and of O₂, F₂ and Cl₂, each have a shift that is fitted to measured formation enthalpies.", "A label such as O1 counts that element's sites, in the structure's order.", "The formation energy is relative to bcc K, Mn's fitted energy, black P (measured enthalpies usually start from red P or else from white P, which lies higher) and O₂'s fitted energy.", "Our list of phases has no other structure of this formula, so none was compared.", "In our tests on oxides, the gap in r²SCAN with a U missed measured ones by 0.5 eV on average, and was about as often too wide as too narrow.", "r²SCAN+U can choose the wrong magnetic order, or give one to a crystal that really has none."], "caution": "Some of these results are doubtful; see the notes after them.", "structure": {"cell": {"a": 4.851, "c": 8.962}, "sites": [["K", "2d", "1/3", "2/3", 0.3551], ["Mn", "1a", 0, 0, 0], ["P", "2d", "1/3", "2/3", 0.8234], ["O", "2d", "1/3", "2/3", 0.6537], ["O", "6g", 0.0575, 0.3419, 0.8768]], "relaxed_in": "r²SCAN+U (U = 1.7 eV on Mn)", "before_relaxation": {"source": "a calculated one from the Open Quantum Materials Database", "space_group": "P-3", "cell": {"a": 4.857, "c": 8.866}, "sites": [["K", "2d", "1/3", "2/3", 0.3559], ["Mn", "1a", 0, 0, 0], ["P", "2d", "1/3", "2/3", 0.8194], ["O", "2d", "1/3", "2/3", 0.6469], ["O", "6g", 0.0532, 0.342, 0.8732]]}}, "values": {"formation_energy_eV_per_atom": -2.38, "energy_above_hull_meV_per_atom": 0, "band_gap_eV": 2.39, "gap_is_direct": false, "least_direct_gap_eV": 2.42, "density_g_per_cm3": 2.94, "volume_Å3_per_atom": 14.05, "magnetic_order": "ferromagnetic", "kind_of_order_is_decided_in_this_method": false, "net_moment_μB_per_formula_unit": 3.0, "dimensions_of_bonding": 3, "is_polar": false, "nearest_neighbours_Å": {"P–O": 1.52, "Mn–O": 1.89, "K–O": 2.68}, "neighbours": {"K": "7 O (1 at 2.68 and 6 at 2.80 Å)", "Mn": "6 O at 1.89 Å [MnO₆ octahedron]", "P": "4 O (1 at 1.52 and 3 at 1.55 Å)", "O1": "1 P at 1.52 Å and 4 K (1 at 2.68 and 3 at 2.80 Å)", "O2": "1 P at 1.55 Å, 1 Mn at 1.89 Å (P–O–Mn 138°) and 1 K at 2.80 Å"}, "shortest_distances_of_other_pairs_Å": {"K–K": 3.82}, "lowest_mixture_of_other_formulas": [{"formula": "KPO3", "space_group": "P2_1/c", "share_of_atoms": 0.684, "formation_energy_eV_per_atom": -2.539, "structure_is_from": "the Materials Project"}, {"formula": "KMn8O16", "space_group": "P-1", "share_of_atoms": 0.214, "formation_energy_eV_per_atom": -1.922, "structure_is_from": "the Materials Project"}, {"formula": "KMnP2O7", "space_group": "P2_1/c", "share_of_atoms": 0.094, "formation_energy_eV_per_atom": -2.454, "structure_is_by_analogy": true}, {"formula": "O2", "share_of_atoms": 0.009}], "energy_above_that_mixture_meV_per_atom": -3}, "notes_on_the_results": {"notes": ["The lowest orders that were compared lie within 1 meV per magnetic atom of each other, so in this method the crystal would order only below about 10 K, if at all, unless other pairs of spins couple more strongly.", "Through its 6 O, Mn shares corners with 6 P. Through its 4 O, P shares corners with 3 Mn. That count leaves out K.", "The relaxed crystal is itself among the listed phases, one from OQMD.", "The magnetic order is undecided, since the lowest states are too close to rank with confidence.", "Occupations of the d shells' natural orbitals, out of 1 for each spin, with U = 1.7 eV on Mn: Mn, majority 0.99 × 3, 0.46 × 2 and minority 0.30 × 2, 0.14, 0.11 × 2.", "The band gap is indirect, from a point near k = (0.47, −0.33, 0.2) to a point near k = (0.24, −0.09, 0.33). Both edges of the gap belong to the majority spin. The least direct gap within one spin lies at a point near k = (0.02, 0.42, 0.27). Here k is in the reciprocal axes of the conventional cell."]}, "run_times": {"relaxation_and_ground_state": ["The learned potential PET-OMat, first guess at the structure, which DFT may not use (13 atoms): 9 s on 4 vCPUs (AMD EPYC).", "r²SCAN+U single point, 5 runs: from 7 s (13 atoms, 75 k-points, spin-polarised) to 13 s (26 atoms, 36 k-points, spin-polarised, light settings) on 4 vCPUs, summing to 48 s.", "r²SCAN+U single point, 5 runs (spin-polarised): from 6 s (26 atoms, 36 k-points, light settings) to 14 s (13 atoms, 288 k-points) on 16 vCPUs, summing to 53 s.", "r²SCAN+U relaxation (13 atoms, 75 k-points, spin-polarised, 6 steps): 31 s on 16 vCPUs (Intel Xeon).", "r²SCAN+U single point with band energies, 2 runs (13 atoms, 288 k-points, spin-polarised): 11 s (bands at 97 k-points) and 12 s (bands at 63 k-points) on 16 vCPUs (AMD EPYC).", "Together these used 32 vCPU-minutes."]}}